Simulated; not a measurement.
{"formula": "CsIO3", "space_group": "Pmn2_1", "property": "lattice thermal conductivity", "of": {"temperature_K": 600}, "method": {"name": "the phonons' Boltzmann equation with three-phonon, four-phonon and isotope scattering, and wave-like tunnelling between branches, on forces from r²SCAN", "program": "The DFT code, phono3py 4.13 and FourPhonon 1.3, with our own scripts for the force constants", "known_error": "In our tests near 300 K, some in PBEsol, crystals that were too anharmonic for this method or had imaginary modes came out at 0.3 to 4 times the measured value."}, "notes": ["The crystal is taken as perfectly ordered, and any mixing of its elements on one kind of site, as in a solid solution, would usually lower the conductivity, and greatly if their masses differ widely.", "An element's sites are numbered in the order in which the structure lists them.", "Wavevectors q are in the reciprocal axes of the conventional cell.", "The values leave out spin–orbit coupling.", "The remaining notes are on the crystal's structure and ground state.", "The gap in r²SCAN is typically 20 to 30% too narrow, by our tests."], "caution": "Some of these results are doubtful; see the notes after them.", "structure": {"cell": {"a": 6.644, "b": 4.676, "c": 6.636}, "sites": [["Cs", "2a", 0, 0.0041, 0], ["I", "2a", 0, 0.522, 0.4829], ["O", "2a", 0, 0.9066, 0.5185], ["O", "4b", 0.2095, 0.4865, 0.3095]], "relaxed_in": "r²SCAN", "starting_structure": "a calculated one from the Materials Project"}, "values": {"conductivity_W_per_m_K": null}, "ground_state": {"method": "r²SCAN", "program": "dft", "energy_above_hull_meV_per_atom": 0, "magnetic_order": "none"}, "notes_on_the_results": {"notes": ["The conductivity isn't settled, since at 600 K the calculated widths of its phonons are on average 17.3% of their frequencies, counting none as over 100%, and we trust this perturbation theory only up to 8%. Without four-phonon scattering, whose calculated rates are unsure once they are so high, the mean width would be 5.4%. The fitted force constants give no imaginary phonon.", "The solution itself came to 0.58 W/(m K), as a mean over directions. That and the figures below may be far off, and count as no values. In our tests, crystals that were too anharmonic mostly came out at 0.4 to 0.9 times their measured conductivities, but CuI at 4 times. The force constants were fitted to the forces in 142 randomly displaced supercells, with Born charges found by perturbation theory with r²SCAN.", "By direction, the solution came to 0.65 W/(m K) along a, 0.60 along b and 0.51 along c.", "The heat capacity is 1.89 MJ/(m³ K). In displacements as large as classical thermal motion's, the cubic forces are 26% of the harmonic ones. The strongest bonds set that figure, which says little of a loosely held atom. Over all the modes, most of which carry little heat, the phonons' widths are on average 17.3% of their frequencies, and would be 5.4% without four-phonon scattering. Four-phonon collisions make 24% of the scattering of those that carry the heat.", "Half of the heat is carried by phonons below 36 cm⁻¹, and nine tenths below 78, in a spectrum that reaches 806 and whose widest gap runs from 360 to 736. Half is carried by free paths of over 3.6 nm, in modes that hold 1.4% of the heat capacity. Half is carried by phonons that are faster than 1.6 km/s, and half by those that live longer than 2.0 ps. These medians follow whichever modes still carry the heat, so more scattering can raise them.", "By frequency, in steps of 20 cm⁻¹ from zero, the shares of the heat are 21, 36, 25, 8, 3, 1, 0 and 1%, with 5% above 160. By branch, counted from the lowest at each wavevector, the first 6 carry 28, 22, 26, 4, 2 and 2%, and the other 24 together 14%.", "These are the 8 modes with the largest shares of the heat on this mesh of 891 wavevectors, each with its number of equivalent wavevectors, its frequency, speed and lifetime, and their joint share: branch 3 at q = (0, 1/11, 0), ×2, 18 cm⁻¹, 2.8 km/s, 13 ps, 2.8%; branch 3 at q = (1/9, 0, 1/9), ×4, 23 cm⁻¹, 2.9 km/s, 6.5 ps, 2.2%; branch 3 at q = (1/9, 1/11, 1/9), ×8, 30 cm⁻¹, 2.9 km/s, 3.1 ps, 2.0%; branch 3 at q = (0, 1/11, 1/9), ×4, 25 cm⁻¹, 2.9 km/s, 5.1 ps, 1.8%; branch 3 at q = (0, 0, 1/9), ×2, 17 cm⁻¹, 3.0 km/s, 8.4 ps, 1.8%; branch 3 at q = (1/9, 1/11, 0), ×4, 26 cm⁻¹, 3.0 km/s, 4.1 ps, 1.6%; branch 3 at q = (1/9, 0, 0), ×2, 16 cm⁻¹, 2.9 km/s, 8.2 ps, 1.6%; branch 1 at q = (1/9, 1/11, 1/9), ×8, 16 cm⁻¹, 1.5 km/s, 8.6 ps, 1.6%. The modes nearest Γ also stand for the longer waves that the mesh misses, so their shares, and those of the lowest frequencies, depend on the mesh. The four-phonon rates are sampled at random, so the lifetime and share of a mode that is scattered mostly that way can be far off.", "It would be 58% higher without four-phonon scattering, the same with one isotope of each element, and 1% higher by relaxation times. The rise without four-phonon scattering is more than those collisions' share suggests, partly since it rests on modes with little other scattering, which are sampled coarsely. Tunnelling between modes gives 43% of it, or 0.25 W/(m K), which is left out of the shares of the heat above. Our own correction for the longest sound waves, which phono3py's mesh samples poorly, gives 6% of the conductivity. In grains of 100 nm, whose walls scatter every phonon, it is 0.56 W/(m K), or 97% as much. That includes 0.25 W/(m K) of tunnelling, which was calculated again with the walls' scattering added to the modes' widths. Of the heat in those grains, tunnelling aside, half is carried below 37 cm⁻¹ and nine tenths below 80, and the lowest three branches carry 75%. With tunnelling, the conductivity within such a grain is 0.63 W/(m K) along a, 0.57 along b and 0.48 along c. Tunnelling isn't calculated again for the mean values without four-phonon scattering and with one isotope of each element, but is held at 0.25 W/(m K).", "By the fitted force constants, the lowest optical mode at Γ is 46 cm⁻¹, moving the atoms mostly along a, with 61% of its kinetic energy on Cs, 24% on I and 16% on O (14% on O2); and the lowest mode of the waves that double the cell, at q = (0, 0, 1/2), is 34 cm⁻¹, moving the atoms mostly along a, with 52% of its kinetic energy on Cs, 33% on I and 15% on O (12% on O2). Under 40 cm⁻¹ the fit can be off by tens of cm⁻¹, and can hide a weak instability. A mode can be low because its atoms are heavy, so these shares needn't show which atom is held most loosely.", "At 600 K its phonons are strongly damped. Heat then also shifts their frequencies, which is left out, and can change the value by a third or more.", "A separate calculation of its harmonic spectrum, by frozen waves, found no imaginary mode at its own wavevectors."]}, "run_times": {"this_property": ["Drawing of randomly displaced supercells: 2 s on 4 vCPUs (AMD EPYC).", "r²SCAN single point, 102 runs: from 9 s (30 atoms, 4 k-points) to 26 s (40 atoms, 2×2×2 k-mesh) on 4 vCPUs (AMD EPYC), summing to 31 min.", "r²SCAN single point, 44 runs: from 5 s (50 atoms, 6 k-points) to 18 s (50 atoms, 2×2×2 k-mesh) on 16 vCPUs, summing to 7.1 min.", "r²SCAN DFPT permittivity and Born charges with their ground state (10 atoms, 48 k-points, further k-points of its own for the field's response): 10 s on 16 vCPUs (AMD EPYC).", "phono3py and FourPhonon, phonon Boltzmann transport with three-phonon scattering and randomly sampled four-phonon processes, after a fit of force constants to given forces (10 atoms, 891 three-phonon q-points): 3.6 min on 16 vCPUs (AMD EPYC).", "Together these used 4.9 vCPU-hours."]}}